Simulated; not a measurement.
{"material": "amorphous Lu₀.₉Ca₀.₁O₁.₄₅ on 4H-SiC", "family": "amorphous insulators on GaN and silicon carbide", "design": {"channel": "4H-SiC", "host": "Lu", "guest": "Ca", "share": 0.1, "nitrogen": 0}, "what": "one periodic stack of amorphous Lu₀.₉Ca₀.₁O₁.₄₅ and 4H-SiC(0001), with two interfaces", "formula": "Ca4Lu34C120H24O67Si120", "method": "Quenched from the melt with the learned potential PET-MAD, and partly relaxed in r²SCAN with the channel's inner planes held. The barriers use this stack's line-up, HSE06 edges for the channel, and dielectric-dependent PBE0 edges for the vibrating glass. The channel is two mirrored halves, whose backs are capped with hydrogen and face each other across a gap.", "check_against_measurements": {"summary": "Barriers for holes were compared with 18 photoemission values from three groups, mostly of simple oxides on GaN. A change of insulator within one group's values was 0.63 eV off, against 1.03 eV for predicting no change, but among the metal oxides alone it was hardly better than predicting no change. Barriers for electrons failed the same check (1.6 eV off, no better than no change), and oxynitrides, the interface's own dipole and the other properties are unchecked.", "properties": {"barrier for holes": {"bar": "missed, with an error in a change of 0.63 eV, where 0.5 was allowed and predicting no change gives 1.03", "least_change_taken_as_resolved": "0.65 eV"}}, "failed": {"barrier for electrons": "an error in a change of 1.63 eV, against a bar of 0.50 and 1.60 for predicting no change"}}, "known_limit": "Against 12 measured cases on GaN and SiC, ten of this method's conduction edges were within about 0.8 eV, as often high as low. MgO's was about 3 eV too low, and that of an oxide of Al and Ti 1.5 eV too high. So a change in the barrier for electrons between insulators was no better than predicting none.", "caveats": ["By our own rule, a cell is partly crystallised if its cations' strongest Bragg peak is over half a perfect crystal's. Glassy ones have 0.15 to 0.4 of it, and some lie between.", "The hybrid's gaps of these glasses can miss those of real films by about 2 eV either way. Silica's is 9.9 eV against a measured 8.9 (Afanas'ev and Stesmans, 2000), and MgO's barriers on GaN are 2.3 eV for holes and 0.1 for electrons, against a measured 1.2 and 2.8 (Supardan and colleagues, 2019)."], "quench_ps": 13.8, "partly_crystallised": false, "strongest_bragg_peak_of_the_cations": 0.499, "barriers_ev": {"electrons": -0.069, "holes": 2.468}, "r2scan_gap_at_one_k_point_ev": 2.257, "largest_force_left_ev_angstrom": 0.084, "structure_from_learned_potential": {"lattice_angstrom": [[9.228, 5.328, 0.0], [-9.228, 5.328, 0.0], [0.0, 0.0, 44.392]], "sites_fractional": [["Si", 0.9953, 0.5007, 0.6172], ["Si", 0.1695, 0.8395, 0.6186], ["Si", 0.0076, 0.0085, 0.6179], ["Si", 0.1707, 0.3418, 0.6177], ["Si", 0.3343, 0.6683, 0.6159], ["Si", 0.3389, 0.1739, 0.6174], ["Si", 0.5046, 0.5075, 0.6184], ["Si", 0.6704, 0.8368, 0.6162], ["Si", 0.504, 0.0026, 0.6178], ["Si", 0.6671, 0.3376, 0.6177], ["Si", 0.8375, 0.6742, 0.6159], ["Si", 0.8348, 0.1701, 0.6184], ["C", 0.1656, 0.6697, 0.6041], ["C", 0.3365, 0.0034, 0.6042], ["C", 0.1713, 0.1733, 0.6035], ["C", 0.337, 0.5045, 0.6028], ["C", 0.5022, 0.8361, 0.603], ["C", 0.503, 0.339, 0.6033], ["C", 0.6703, 0.6716, 0.6025], ["C", 0.8378, 0.0047, 0.6037], ["C", 0.6683, 0.1703, 0.6038], ["C", 0.8325, 0.5036, 0.6029], ["C", 0.0057, 0.8407, 0.6033], ["C", 0.0002, 0.3366, 0.6035], ["Si", 0.166, 0.6671, 0.5609], ["Si", 0.3337, 0.0003, 0.561], ["Si", 0.1674, 0.1678, 0.5608], ["Si", 0.3339, 0.5004, 0.5606], ["Si", 0.5004, 0.8338, 0.5604], ["Si", 0.5004, 0.3344, 0.5608], ["Si", 0.6669, 0.6671, 0.5603], ["Si", 0.8344, 0.001, 0.5608], ["Si", 0.6669, 0.1673, 0.561], ["Si", 0.8328, 0.5002, 0.5605], ["Si", 0.0014, 0.8349, 0.5606], ["Si", 0.9998, 0.3337, 0.5609], ["C", 0.1667, 0.5, 0.5466], ["C", 0.3333, 0.8333, 0.5466], ["C", 0.1667, 1.0, 0.5466], ["C", 0.3333, 0.3333, 0.5466], ["C", 0.5, 0.6667, 0.5466], ["C", 0.5, 0.1667, 0.5466], ["C", 0.6667, 0.5, 0.5466], ["C", 0.8333, 0.8333, 0.5466], ["C", 0.6667, 1.0, 0.5466], ["C", 0.8333, 0.3333, 0.5466], ["C", 0.0, 0.6667, 0.5466], ["C", 0.0, 0.1667, 0.5466], ["Si", 0.1667, 0.5, 0.5039], ["Si", 0.3333, 0.8333, 0.5039], ["Si", 0.1667, 1.0, 0.5039], ["Si", 0.3333, 0.3333, 0.5039], ["Si", 0.5, 0.6667, 0.5039], ["Si", 0.5, 0.1667, 0.5039], ["Si", 0.6667, 0.5, 0.5039], ["Si", 0.8333, 0.8333, 0.5039], ["Si", 0.6667, 1.0, 0.5039], ["Si", 0.8333, 0.3333, 0.5039], ["Si", 0.0, 0.6667, 0.5039], ["Si", 0.0, 0.1667, 0.5039], ["C", 0.1667, 0.6667, 0.4897], ["C", 0.3333, 0.0, 0.4897], ["C", 0.1667, 0.1667, 0.4897], ["C", 0.3333, 0.5, 0.4897], ["C", 0.5, 0.8333, 0.4897], ["C", 0.5, 0.3333, 0.4897], ["C", 0.6667, 0.6667, 0.4897], ["C", 0.8333, 0.0, 0.4897], ["C", 0.6667, 0.1667, 0.4897], ["C", 0.8333, 0.5, 0.4897], ["C", 0.0, 0.8333, 0.4897], ["C", 0.0, 0.3333, 0.4897], ["Si", 0.1667, 0.6667, 0.4472], ["Si", 0.3333, 0.0, 0.4472], ["Si", 0.1667, 0.1667, 0.4472], ["Si", 0.3333, 0.5, 0.4472], ["Si", 0.5, 0.8333, 0.4472], ["Si", 0.5, 0.3333, 0.4472], ["Si", 0.6667, 0.6667, 0.4472], ["Si", 0.8333, 0.0, 0.4472], ["Si", 0.6667, 0.1667, 0.4472], ["Si", 0.8333, 0.5, 0.4472], ["Si", 0.0, 0.8333, 0.4472], ["Si", 0.0, 0.3333, 0.4472], ["C", 1.0, 0.5, 0.4331], ["C", 0.1667, 0.8333, 0.4331], ["C", 0.0, 0.0, 0.4331], ["C", 0.1667, 0.3333, 0.4331], ["C", 0.3333, 0.6667, 0.4331], ["C", 0.3333, 0.1667, 0.4331], ["C", 0.5, 0.5, 0.4331], ["C", 0.6667, 0.8333, 0.4331], ["C", 0.5, 1.0, 0.4331], ["C", 0.6667, 0.3333, 0.4331], ["C", 0.8333, 0.6667, 0.4331], ["C", 0.8333, 0.1667, 0.4331], ["Si", 1.0, 0.5, 0.3905], ["Si", 0.1667, 0.8333, 0.3905], ["Si", 0.0, 0.0, 0.3905], ["Si", 0.1667, 0.3333, 0.3905], ["Si", 0.3333, 0.6667, 0.3905], ["Si", 0.3333, 0.1667, 0.3905], ["Si", 0.5, 0.5, 0.3905], ["Si", 0.6667, 0.8333, 0.3905], ["Si", 0.5, 1.0, 0.3905], ["Si", 0.6667, 0.3333, 0.3905], ["Si", 0.8333, 0.6667, 0.3905], ["Si", 0.8333, 0.1667, 0.3905], ["C", 0.1667, 0.6667, 0.3762], ["C", 0.3333, 0.0, 0.3762], ["C", 0.1667, 0.1667, 0.3762], ["C", 0.3333, 0.5, 0.3762], ["C", 0.5, 0.8333, 0.3762], ["C", 0.5, 0.3333, 0.3762], ["C", 0.6667, 0.6667, 0.3762], ["C", 0.8333, 0.0, 0.3762], ["C", 0.6667, 0.1667, 0.3762], ["C", 0.8333, 0.5, 0.3762], ["C", 0.0, 0.8333, 0.3762], ["C", 0.0, 0.3333, 0.3762], ["H", 0.1667, 0.6667, 0.3521], ["H", 0.3333, 0.0, 0.3521], ["H", 0.1667, 0.1667, 0.3521], ["H", 0.3333, 0.5, 0.3521], ["H", 0.5, 0.8333, 0.3521], ["H", 0.5, 0.3333, 0.3521], ["H", 0.6667, 0.6667, 0.3521], ["H", 0.8333, 0.0, 0.3521], ["H", 0.6667, 0.1667, 0.3521], ["H", 0.8333, 0.5, 0.3521], ["H", 0.0, 0.8333, 0.3521], ["H", 0.0, 0.3333, 0.3521], ["Si", 0.998, 0.5017, 0.0014], ["Si", 0.1627, 0.8319, 0.0017], ["Si", 0.9961, 0.9982, 0.9986], ["Si", 0.1647, 0.3308, 0.999], ["Si", 0.3291, 0.6684, 0.0002], ["Si", 0.331, 0.1654, 0.9977], ["Si", 0.4963, 0.5003, 0.0003], ["Si", 0.6608, 0.8309, 0.9984], ["Si", 0.4993, 0.0012, 0.0013], ["Si", 0.6653, 0.3347, 0.0004], ["Si", 0.8281, 0.667, 0.0003], ["Si", 0.833, 0.1694, 0.9993], ["C", 0.1643, 0.6666, 0.0154], ["C", 0.3315, 0.0008, 0.014], ["C", 0.1641, 0.1644, 0.0131], ["C", 0.3293, 0.4997, 0.0135], ["C", 0.498, 0.8331, 0.0142], ["C", 0.4967, 0.3324, 0.0134], ["C", 0.6628, 0.667, 0.0142], ["C", 0.8296, 0.9991, 0.0125], ["C", 0.6668, 0.1687, 0.0144], ["C", 0.8305, 0.5014, 0.0145], ["C", 0.9955, 0.8332, 0.0142], ["C", 0.9997, 0.3339, 0.014], ["Si", 0.1665, 0.6666, 0.0573], ["Si", 0.3331, 0.0007, 0.0566], ["Si", 0.1663, 0.1661, 0.0561], ["Si", 0.3324, 0.4998, 0.0564], ["Si", 0.4999, 0.8331, 0.0567], ["Si", 0.4991, 0.3328, 0.0564], ["Si", 0.666, 0.667, 0.0567], ["Si", 0.8326, 0.9997, 0.056], ["Si", 0.667, 0.1672, 0.0568], ["Si", 0.8327, 0.5003, 0.0569], ["Si", 0.999, 0.8336, 0.0567], ["Si", 0.0002, 0.3332, 0.0566], ["C", 0.1667, 0.5, 0.0708], ["C", 0.3333, 0.8333, 0.0708], ["C", 0.1667, 1.0, 0.0708], ["C", 0.3333, 0.3333, 0.0708], ["C", 0.5, 0.6667, 0.0708], ["C", 0.5, 0.1667, 0.0708], ["C", 0.6667, 0.5, 0.0708], ["C", 0.8333, 0.8333, 0.0708], ["C", 0.6667, 1.0, 0.0708], ["C", 0.8333, 0.3333, 0.0708], ["C", 0.0, 0.6667, 0.0708], ["C", 0.0, 0.1667, 0.0708], ["Si", 0.1667, 0.5, 0.1134], ["Si", 0.3333, 0.8333, 0.1134], ["Si", 0.1667, 1.0, 0.1134], ["Si", 0.3333, 0.3333, 0.1134], ["Si", 0.5, 0.6667, 0.1134], ["Si", 0.5, 0.1667, 0.1134], ["Si", 0.6667, 0.5, 0.1134], ["Si", 0.8333, 0.8333, 0.1134], ["Si", 0.6667, 1.0, 0.1134], ["Si", 0.8333, 0.3333, 0.1134], ["Si", 0.0, 0.6667, 0.1134], ["Si", 0.0, 0.1667, 0.1134], ["C", 0.1667, 0.6667, 0.1276], ["C", 0.3333, 0.0, 0.1276], ["C", 0.1667, 0.1667, 0.1276], ["C", 0.3333, 0.5, 0.1276], ["C", 0.5, 0.8333, 0.1276], ["C", 0.5, 0.3333, 0.1276], ["C", 0.6667, 0.6667, 0.1276], ["C", 0.8333, 0.0, 0.1276], ["C", 0.6667, 0.1667, 0.1276], ["C", 0.8333, 0.5, 0.1276], ["C", 0.0, 0.8333, 0.1276], ["C", 0.0, 0.3333, 0.1276], ["Si", 0.1667, 0.6667, 0.1702], ["Si", 0.3333, 0.0, 0.1702], ["Si", 0.1667, 0.1667, 0.1702], ["Si", 0.3333, 0.5, 0.1702], ["Si", 0.5, 0.8333, 0.1702], ["Si", 0.5, 0.3333, 0.1702], ["Si", 0.6667, 0.6667, 0.1702], ["Si", 0.8333, 0.0, 0.1702], ["Si", 0.6667, 0.1667, 0.1702], ["Si", 0.8333, 0.5, 0.1702], ["Si", 0.0, 0.8333, 0.1702], ["Si", 0.0, 0.3333, 0.1702], ["C", 1.0, 0.5, 0.1842], ["C", 0.1667, 0.8333, 0.1842], ["C", 0.0, 0.0, 0.1842], ["C", 0.1667, 0.3333, 0.1842], ["C", 0.3333, 0.6667, 0.1842], ["C", 0.3333, 0.1667, 0.1842], ["C", 0.5, 0.5, 0.1842], ["C", 0.6667, 0.8333, 0.1842], ["C", 0.5, 1.0, 0.1842], ["C", 0.6667, 0.3333, 0.1842], ["C", 0.8333, 0.6667, 0.1842], ["C", 0.8333, 0.1667, 0.1842], ["Si", 1.0, 0.5, 0.2269], ["Si", 0.1667, 0.8333, 0.2269], ["Si", 0.0, 0.0, 0.2269], ["Si", 0.1667, 0.3333, 0.2269], ["Si", 0.3333, 0.6667, 0.2269], ["Si", 0.3333, 0.1667, 0.2269], ["Si", 0.5, 0.5, 0.2269], ["Si", 0.6667, 0.8333, 0.2269], ["Si", 0.5, 1.0, 0.2269], ["Si", 0.6667, 0.3333, 0.2269], ["Si", 0.8333, 0.6667, 0.2269], ["Si", 0.8333, 0.1667, 0.2269], ["C", 0.1667, 0.6667, 0.2411], ["C", 0.3333, 0.0, 0.2411], ["C", 0.1667, 0.1667, 0.2411], ["C", 0.3333, 0.5, 0.2411], ["C", 0.5, 0.8333, 0.2411], ["C", 0.5, 0.3333, 0.2411], ["C", 0.6667, 0.6667, 0.2411], ["C", 0.8333, 0.0, 0.2411], ["C", 0.6667, 0.1667, 0.2411], ["C", 0.8333, 0.5, 0.2411], ["C", 0.0, 0.8333, 0.2411], ["C", 0.0, 0.3333, 0.2411], ["H", 0.1667, 0.6667, 0.2652], ["H", 0.3333, 0.0, 0.2652], ["H", 0.1667, 0.1667, 0.2652], ["H", 0.3333, 0.5, 0.2652], ["H", 0.5, 0.8333, 0.2652], ["H", 0.5, 0.3333, 0.2652], ["H", 0.6667, 0.6667, 0.2652], ["H", 0.8333, 0.0, 0.2652], ["H", 0.6667, 0.1667, 0.2652], ["H", 0.8333, 0.5, 0.2652], ["H", 0.0, 0.8333, 0.2652], ["H", 0.0, 0.3333, 0.2652], ["O", 0.5007, 0.0147, 0.9037], ["Lu", 0.261, 0.304, 0.754], ["O", 0.4711, 0.4741, 0.7656], ["O", 0.3287, 0.6797, 0.9633], ["Lu", 0.5509, 0.4045, 0.8042], ["O", 0.2437, 0.233, 0.7093], ["Lu", 0.8318, 0.8429, 0.6822], ["Lu", 0.6603, 0.1696, 0.9341], ["O", 0.3539, 0.7206, 0.9036], ["O", 0.255, 0.8407, 0.7697], ["O", 0.6735, 0.3559, 0.7137], ["Lu", 0.5018, 0.8235, 0.6811], ["O", 0.4924, 0.1994, 0.8284], ["O", 0.1136, 0.2904, 0.9005], ["O", 0.8367, 0.1829, 0.9624], ["O", 0.849, 0.6891, 0.6528], ["Lu", 0.4607, 0.6422, 0.9313], ["Ca", 0.1925, 0.6791, 0.868], ["Lu", 0.238, 0.0414, 0.689], ["Lu", 0.8296, 0.4108, 0.7485], ["O", 0.8131, 0.2445, 0.7793], ["O", 0.5353, 0.026, 0.7898], ["O", 0.4959, 0.5058, 0.9635], ["O", 0.7436, 0.6635, 0.7118], ["Lu", 0.9914, 0.665, 0.9343], ["O", 0.303, 0.9289, 0.8528], ["Lu", 0.4134, 0.5991, 0.8], ["Lu", 0.088, 0.9033, 0.8684], ["O", 0.2202, 0.4894, 0.775], ["O", 0.7216, 0.4675, 0.837], ["Ca", 0.6283, 0.6082, 0.8627], ["O", 0.9021, 0.3337, 0.8425], ["O", 0.0747, 0.2058, 0.8342], ["Lu", 0.4576, 0.9315, 0.7457], ["Ca", 0.6497, 0.8886, 0.8058], ["O", 0.4096, 0.4416, 0.8318], ["O", 0.1694, 0.3511, 0.6538], ["O", 0.522, 0.7642, 0.7652], ["O", 0.152, 0.8395, 0.9076], ["O", 0.1552, 0.8209, 0.9653], ["Lu", 0.8169, 0.528, 0.6848], ["O", 0.3263, 0.1633, 0.9607], ["O", 0.9593, 0.9847, 0.8947], ["O", 0.6698, 0.3408, 0.655], ["Lu", 0.8164, 0.8365, 0.9287], ["O", 0.667, 0.3371, 0.9632], ["O", 0.0633, 0.8866, 0.818], ["Lu", 0.3176, 0.9937, 0.8056], ["Lu", 0.6799, 0.6811, 0.7578], ["O", 0.5153, 0.52, 0.6543], ["Lu", 0.8373, 0.0824, 0.7447], ["O", 0.6378, 0.7827, 0.8984], ["O", 0.0004, 0.5415, 0.7864], ["O", 0.6511, 0.8172, 0.9611], ["Lu", 0.1683, 0.638, 0.7527], ["Lu", 0.9166, 0.1546, 0.8709], ["Lu", 0.5277, 0.8685, 0.8742], ["O", 0.2658, 0.1501, 0.7839], ["Lu", 0.018, 0.21, 0.6846], ["O", 0.8837, 0.2647, 0.7149], ["Lu", 0.4445, 0.1366, 0.8747], ["O", 0.6714, 0.8368, 0.6536], ["O", 0.9805, 0.5037, 0.6544], ["O", 0.4542, 0.472, 0.9001], ["O", 0.3481, 0.1776, 0.6542], ["O", 0.7043, 0.0357, 0.8466], ["Lu", 0.614, 0.4559, 0.931], ["Lu", 0.9006, 0.6467, 0.8114], ["O", 0.7448, 0.5227, 0.774], ["O", 0.4217, 0.0612, 0.7108], ["O", 0.9901, 0.9912, 0.961], ["O", 0.8345, 0.9179, 0.7757], ["Lu", 0.0248, 0.3548, 0.801], ["O", 0.4231, 0.7305, 0.8372], ["O", 0.3307, 0.6723, 0.6529], ["O", 0.936, 0.0166, 0.712], ["O", 0.1602, 0.3199, 0.9618], ["O", 0.0266, 0.5294, 0.9046], ["O", 0.0419, 0.2099, 0.7683], ["O", 0.514, 0.9966, 0.655], ["Lu", 0.1588, 0.6598, 0.6792], ["O", 0.8204, 0.667, 0.9631], ["O", 0.6235, 0.3103, 0.8997], ["O", 0.1716, 0.8438, 0.657], ["Lu", 0.3306, 0.862, 0.935], ["O", 0.2598, 0.1429, 0.8859], ["Lu", 0.8393, 0.4465, 0.8756], ["Lu", 0.6623, 0.1727, 0.6884], ["Lu", 0.1585, 0.1461, 0.9312], ["O", 0.5039, 0.0047, 0.9646], ["O", 0.6585, 0.6704, 0.8108], ["Lu", 0.0136, 0.3613, 0.9334], ["O", 0.9962, 0.5077, 0.9648], ["O", 0.9846, 0.669, 0.856], ["O", 0.3218, 0.7371, 0.7141], ["O", 0.0171, 0.0153, 0.6553], ["O", 0.8327, 0.1679, 0.6554], ["O", 0.8332, 0.2387, 0.9033], ["O", 0.6385, 0.9795, 0.7145], ["Ca", 0.4741, 0.365, 0.6885], ["Lu", 0.6879, 0.1957, 0.8193], ["O", 0.7947, 0.6249, 0.9063], ["Lu", 0.0421, 0.0524, 0.7982], ["Lu", 0.2777, 0.3348, 0.8688], ["O", 0.0009, 0.5822, 0.7174]]}, "structure_after_r2scan": {"lattice_angstrom": [[9.228, 5.328, 0.0], [-9.228, 5.328, 0.0], [0.0, 0.0, 44.392]], "sites_fractional": [["Si", 0.9958, 0.498, 0.6171], ["Si", 0.1692, 0.8363, 0.6186], ["Si", 0.0064, 0.0052, 0.6173], ["Si", 0.1713, 0.3393, 0.6178], ["Si", 0.334, 0.6654, 0.6154], ["Si", 0.3384, 0.1703, 0.6176], ["Si", 0.5041, 0.5054, 0.6183], ["Si", 0.6705, 0.8341, 0.6158], ["Si", 0.5043, 0.0006, 0.6176], ["Si", 0.6671, 0.3346, 0.6177], ["Si", 0.8374, 0.6707, 0.6159], ["Si", 0.8356, 0.1675, 0.6181], ["C", 0.1656, 0.6675, 0.6039], ["C", 0.3363, 0.0008, 0.6043], ["C", 0.1714, 0.1709, 0.6036], ["C", 0.3367, 0.502, 0.6026], ["C", 0.5023, 0.8339, 0.6029], ["C", 0.5026, 0.3364, 0.6036], ["C", 0.6704, 0.6691, 0.6025], ["C", 0.8372, 0.0024, 0.6034], ["C", 0.669, 0.1683, 0.6038], ["C", 0.8327, 0.501, 0.6029], ["C", 0.0053, 0.8377, 0.6034], ["C", 0.0009, 0.3344, 0.6035], ["Si", 0.1659, 0.6668, 0.5608], ["Si", 0.3336, 0.9998, 0.5611], ["Si", 0.1676, 0.1676, 0.561], ["Si", 0.3339, 0.4998, 0.5605], ["Si", 0.5005, 0.8334, 0.5604], ["Si", 0.5003, 0.334, 0.561], ["Si", 0.667, 0.6667, 0.5604], ["Si", 0.8343, 0.0006, 0.5607], ["Si", 0.667, 0.167, 0.561], ["Si", 0.8327, 0.4997, 0.5605], ["Si", 0.0014, 0.8344, 0.5607], ["Si", 0.9999, 0.3333, 0.5609], ["C", 0.1667, 0.5, 0.5466], ["C", 0.3333, 0.8333, 0.5466], ["C", 0.1667, 1.0, 0.5466], ["C", 0.3333, 0.3333, 0.5466], ["C", 0.5, 0.6667, 0.5466], ["C", 0.5, 0.1667, 0.5466], ["C", 0.6667, 0.5, 0.5466], ["C", 0.8333, 0.8333, 0.5466], ["C", 0.6667, 1.0, 0.5466], ["C", 0.8333, 0.3333, 0.5466], ["C", 0.0, 0.6667, 0.5466], ["C", 0.0, 0.1667, 0.5466], ["Si", 0.1667, 0.5, 0.5039], ["Si", 0.3333, 0.8333, 0.5039], ["Si", 0.1667, 1.0, 0.5039], ["Si", 0.3333, 0.3333, 0.5039], ["Si", 0.5, 0.6667, 0.5039], ["Si", 0.5, 0.1667, 0.5039], ["Si", 0.6667, 0.5, 0.5039], ["Si", 0.8333, 0.8333, 0.5039], ["Si", 0.6667, 1.0, 0.5039], ["Si", 0.8333, 0.3333, 0.5039], ["Si", 0.0, 0.6667, 0.5039], ["Si", 0.0, 0.1667, 0.5039], ["C", 0.1667, 0.6667, 0.4897], ["C", 0.3333, 0.0, 0.4897], ["C", 0.1667, 0.1667, 0.4897], ["C", 0.3333, 0.5, 0.4897], ["C", 0.5, 0.8333, 0.4897], ["C", 0.5, 0.3333, 0.4897], ["C", 0.6667, 0.6667, 0.4897], ["C", 0.8333, 0.0, 0.4897], ["C", 0.6667, 0.1667, 0.4897], ["C", 0.8333, 0.5, 0.4897], ["C", 0.0, 0.8333, 0.4897], ["C", 0.0, 0.3333, 0.4897], ["Si", 0.1667, 0.6667, 0.4472], ["Si", 0.3333, 0.0, 0.4472], ["Si", 0.1667, 0.1667, 0.4472], ["Si", 0.3333, 0.5, 0.4472], ["Si", 0.5, 0.8333, 0.4472], ["Si", 0.5, 0.3333, 0.4472], ["Si", 0.6667, 0.6667, 0.4472], ["Si", 0.8333, 0.0, 0.4472], ["Si", 0.6667, 0.1667, 0.4472], ["Si", 0.8333, 0.5, 0.4472], ["Si", 0.0, 0.8333, 0.4472], ["Si", 0.0, 0.3333, 0.4472], ["C", 1.0, 0.5, 0.4331], ["C", 0.1667, 0.8333, 0.4331], ["C", 0.0, 0.0, 0.4331], ["C", 0.1667, 0.3333, 0.4331], ["C", 0.3333, 0.6667, 0.4331], ["C", 0.3333, 0.1667, 0.4331], ["C", 0.5, 0.5, 0.4331], ["C", 0.6667, 0.8333, 0.4331], ["C", 0.5, 1.0, 0.4331], ["C", 0.6667, 0.3333, 0.4331], ["C", 0.8333, 0.6667, 0.4331], ["C", 0.8333, 0.1667, 0.4331], ["Si", 1.0, 0.5, 0.3905], ["Si", 0.1667, 0.8333, 0.3905], ["Si", 0.0, 0.0, 0.3905], ["Si", 0.1667, 0.3333, 0.3905], ["Si", 0.3333, 0.6667, 0.3905], ["Si", 0.3333, 0.1667, 0.3905], ["Si", 0.5, 0.5, 0.3905], ["Si", 0.6667, 0.8333, 0.3905], ["Si", 0.5, 1.0, 0.3905], ["Si", 0.6667, 0.3333, 0.3905], ["Si", 0.8333, 0.6667, 0.3905], ["Si", 0.8333, 0.1667, 0.3905], ["C", 0.1667, 0.6667, 0.3762], ["C", 0.3333, 0.0, 0.3762], ["C", 0.1667, 0.1667, 0.3762], ["C", 0.3333, 0.5, 0.3762], ["C", 0.5, 0.8333, 0.3762], ["C", 0.5, 0.3333, 0.3762], ["C", 0.6667, 0.6667, 0.3762], ["C", 0.8333, 0.0, 0.3762], ["C", 0.6667, 0.1667, 0.3762], ["C", 0.8333, 0.5, 0.3762], ["C", 0.0, 0.8333, 0.3762], ["C", 0.0, 0.3333, 0.3762], ["H", 0.1667, 0.6667, 0.3521], ["H", 0.3333, 0.0, 0.3521], ["H", 0.1667, 0.1667, 0.3521], ["H", 0.3333, 0.5, 0.3521], ["H", 0.5, 0.8333, 0.3521], ["H", 0.5, 0.3333, 0.3521], ["H", 0.6667, 0.6667, 0.3521], ["H", 0.8333, 0.0, 0.3521], ["H", 0.6667, 0.1667, 0.3521], ["H", 0.8333, 0.5, 0.3521], ["H", 0.0, 0.8333, 0.3521], ["H", 0.0, 0.3333, 0.3521], ["Si", 0.9981, 0.4984, 0.0015], ["Si", 0.1613, 0.829, 0.0014], ["Si", 0.9951, 0.9954, 0.9989], ["Si", 0.1647, 0.3283, 0.9991], ["Si", 0.329, 0.6654, 0.0006], ["Si", 0.3315, 0.1633, 0.998], ["Si", 0.497, 0.4977, 0.0004], ["Si", 0.6599, 0.8279, 0.9987], ["Si", 0.4973, 0.9974, 0.0015], ["Si", 0.6649, 0.3319, 0.0003], ["Si", 0.8285, 0.6652, 0.0007], ["Si", 0.8316, 0.1658, 0.9998], ["C", 0.164, 0.6644, 0.0153], ["C", 0.3301, 0.9979, 0.014], ["C", 0.1639, 0.162, 0.013], ["C", 0.3297, 0.4973, 0.0135], ["C", 0.4975, 0.8306, 0.0144], ["C", 0.497, 0.3305, 0.0135], ["C", 0.6627, 0.6646, 0.0143], ["C", 0.829, 0.9965, 0.0127], ["C", 0.6653, 0.1657, 0.0143], ["C", 0.8306, 0.4988, 0.0143], ["C", 0.9957, 0.8315, 0.0143], ["C", 0.9994, 0.331, 0.014], ["Si", 0.1664, 0.6662, 0.0572], ["Si", 0.3326, 1.0, 0.0566], ["Si", 0.1661, 0.1655, 0.0561], ["Si", 0.3324, 0.4993, 0.0564], ["Si", 0.4999, 0.8327, 0.0567], ["Si", 0.4992, 0.3324, 0.0563], ["Si", 0.6659, 0.6665, 0.0567], ["Si", 0.8324, 0.9991, 0.056], ["Si", 0.6666, 0.1667, 0.0567], ["Si", 0.8326, 0.4998, 0.0568], ["Si", 0.9991, 0.8333, 0.0567], ["Si", 0.0002, 0.3328, 0.0566], ["C", 0.1667, 0.5, 0.0708], ["C", 0.3333, 0.8333, 0.0708], ["C", 0.1667, 1.0, 0.0708], ["C", 0.3333, 0.3333, 0.0708], ["C", 0.5, 0.6667, 0.0708], ["C", 0.5, 0.1667, 0.0708], ["C", 0.6667, 0.5, 0.0708], ["C", 0.8333, 0.8333, 0.0708], ["C", 0.6667, 1.0, 0.0708], ["C", 0.8333, 0.3333, 0.0708], ["C", 0.0, 0.6667, 0.0708], ["C", 0.0, 0.1667, 0.0708], ["Si", 0.1667, 0.5, 0.1134], ["Si", 0.3333, 0.8333, 0.1134], ["Si", 0.1667, 1.0, 0.1134], ["Si", 0.3333, 0.3333, 0.1134], ["Si", 0.5, 0.6667, 0.1134], ["Si", 0.5, 0.1667, 0.1134], ["Si", 0.6667, 0.5, 0.1134], ["Si", 0.8333, 0.8333, 0.1134], ["Si", 0.6667, 1.0, 0.1134], ["Si", 0.8333, 0.3333, 0.1134], ["Si", 0.0, 0.6667, 0.1134], ["Si", 0.0, 0.1667, 0.1134], ["C", 0.1667, 0.6667, 0.1276], ["C", 0.3333, 0.0, 0.1276], ["C", 0.1667, 0.1667, 0.1276], ["C", 0.3333, 0.5, 0.1276], ["C", 0.5, 0.8333, 0.1276], ["C", 0.5, 0.3333, 0.1276], ["C", 0.6667, 0.6667, 0.1276], ["C", 0.8333, 0.0, 0.1276], ["C", 0.6667, 0.1667, 0.1276], ["C", 0.8333, 0.5, 0.1276], ["C", 0.0, 0.8333, 0.1276], ["C", 0.0, 0.3333, 0.1276], ["Si", 0.1667, 0.6667, 0.1702], ["Si", 0.3333, 0.0, 0.1702], ["Si", 0.1667, 0.1667, 0.1702], ["Si", 0.3333, 0.5, 0.1702], ["Si", 0.5, 0.8333, 0.1702], ["Si", 0.5, 0.3333, 0.1702], ["Si", 0.6667, 0.6667, 0.1702], ["Si", 0.8333, 0.0, 0.1702], ["Si", 0.6667, 0.1667, 0.1702], ["Si", 0.8333, 0.5, 0.1702], ["Si", 0.0, 0.8333, 0.1702], ["Si", 0.0, 0.3333, 0.1702], ["C", 1.0, 0.5, 0.1842], ["C", 0.1667, 0.8333, 0.1842], ["C", 0.0, 0.0, 0.1842], ["C", 0.1667, 0.3333, 0.1842], ["C", 0.3333, 0.6667, 0.1842], ["C", 0.3333, 0.1667, 0.1842], ["C", 0.5, 0.5, 0.1842], ["C", 0.6667, 0.8333, 0.1842], ["C", 0.5, 1.0, 0.1842], ["C", 0.6667, 0.3333, 0.1842], ["C", 0.8333, 0.6667, 0.1842], ["C", 0.8333, 0.1667, 0.1842], ["Si", 1.0, 0.5, 0.2269], ["Si", 0.1667, 0.8333, 0.2269], ["Si", 0.0, 0.0, 0.2269], ["Si", 0.1667, 0.3333, 0.2269], ["Si", 0.3333, 0.6667, 0.2269], ["Si", 0.3333, 0.1667, 0.2269], ["Si", 0.5, 0.5, 0.2269], ["Si", 0.6667, 0.8333, 0.2269], ["Si", 0.5, 1.0, 0.2269], ["Si", 0.6667, 0.3333, 0.2269], ["Si", 0.8333, 0.6667, 0.2269], ["Si", 0.8333, 0.1667, 0.2269], ["C", 0.1667, 0.6667, 0.2411], ["C", 0.3333, 0.0, 0.2411], ["C", 0.1667, 0.1667, 0.2411], ["C", 0.3333, 0.5, 0.2411], ["C", 0.5, 0.8333, 0.2411], ["C", 0.5, 0.3333, 0.2411], ["C", 0.6667, 0.6667, 0.2411], ["C", 0.8333, 0.0, 0.2411], ["C", 0.6667, 0.1667, 0.2411], ["C", 0.8333, 0.5, 0.2411], ["C", 0.0, 0.8333, 0.2411], ["C", 0.0, 0.3333, 0.2411], ["H", 0.1667, 0.6667, 0.2652], ["H", 0.3333, 0.0, 0.2652], ["H", 0.1667, 0.1667, 0.2652], ["H", 0.3333, 0.5, 0.2652], ["H", 0.5, 0.8333, 0.2652], ["H", 0.5, 0.3333, 0.2652], ["H", 0.6667, 0.6667, 0.2652], ["H", 0.8333, 0.0, 0.2652], ["H", 0.6667, 0.1667, 0.2652], ["H", 0.8333, 0.5, 0.2652], ["H", 0.0, 0.8333, 0.2652], ["H", 0.0, 0.3333, 0.2652], ["O", 0.4956, 0.9999, 0.9051], ["Lu", 0.2664, 0.2871, 0.7538], ["O", 0.477, 0.4579, 0.7654], ["O", 0.3281, 0.6735, 0.9636], ["Lu", 0.549, 0.3774, 0.8037], ["O", 0.2499, 0.2248, 0.7087], ["Lu", 0.8306, 0.8331, 0.6815], ["Lu", 0.6557, 0.1581, 0.9349], ["O", 0.3447, 0.7025, 0.9032], ["O", 0.2627, 0.8185, 0.7703], ["O", 0.6791, 0.3409, 0.7134], ["Lu", 0.5016, 0.8175, 0.68], ["O", 0.4862, 0.1737, 0.8289], ["O", 0.1111, 0.2763, 0.9004], ["O", 0.8338, 0.1765, 0.9628], ["O", 0.8491, 0.6812, 0.6528], ["Lu", 0.4559, 0.6314, 0.9316], ["Ca", 0.1753, 0.6546, 0.87], ["Lu", 0.243, 0.0305, 0.6893], ["Lu", 0.8352, 0.3894, 0.7481], ["O", 0.8184, 0.2206, 0.7795], ["O", 0.5404, 0.0099, 0.79], ["O", 0.4967, 0.4998, 0.9634], ["O", 0.7443, 0.6516, 0.7111], ["Lu", 0.9828, 0.6504, 0.9348], ["O", 0.3117, 0.8999, 0.8533], ["Lu", 0.4211, 0.5802, 0.799], ["Lu", 0.0796, 0.8836, 0.8689], ["O", 0.2245, 0.4706, 0.7755], ["O", 0.7299, 0.415, 0.8318], ["Ca", 0.6148, 0.6032, 0.8632], ["O", 0.9176, 0.3186, 0.8438], ["O", 0.076, 0.1803, 0.8344], ["Lu", 0.4652, 0.912, 0.7463], ["Ca", 0.6624, 0.8734, 0.8071], ["O", 0.4148, 0.4216, 0.8318], ["O", 0.171, 0.3477, 0.6541], ["O", 0.5344, 0.7498, 0.7662], ["O", 0.1455, 0.8157, 0.9066], ["O", 0.151, 0.8161, 0.9649], ["Lu", 0.8192, 0.5187, 0.6849], ["O", 0.3295, 0.1624, 0.9608], ["O", 0.9537, 0.9644, 0.8941], ["O", 0.67, 0.335, 0.6551], ["Lu", 0.811, 0.8246, 0.9297], ["O", 0.6658, 0.3312, 0.9629], ["O", 0.0732, 0.8679, 0.8182], ["Lu", 0.3215, 0.9702, 0.8063], ["Lu", 0.6885, 0.6626, 0.7573], ["O", 0.5139, 0.5183, 0.6543], ["Lu", 0.8451, 0.0621, 0.7444], ["O", 0.6312, 0.7728, 0.8994], ["O", 0.0016, 0.5199, 0.7861], ["O", 0.6486, 0.8125, 0.9614], ["Lu", 0.1708, 0.6177, 0.7526], ["Lu", 0.9148, 0.1364, 0.8714], ["Lu", 0.5193, 0.8562, 0.8741], ["O", 0.2765, 0.1336, 0.7833], ["Lu", 0.0229, 0.1966, 0.6836], ["O", 0.8886, 0.2469, 0.7152], ["Lu", 0.4392, 0.1154, 0.8749], ["O", 0.6728, 0.8334, 0.6533], ["O", 0.9819, 0.4995, 0.6543], ["O", 0.4436, 0.457, 0.9001], ["O", 0.3481, 0.1697, 0.6544], ["O", 0.7035, 0.0228, 0.8474], ["Lu", 0.6027, 0.4387, 0.9302], ["Lu", 0.8939, 0.6229, 0.811], ["O", 0.7463, 0.5012, 0.772], ["O", 0.4225, 0.038, 0.7109], ["O", 0.9881, 0.9878, 0.961], ["O", 0.8433, 0.8975, 0.7757], ["Lu", 0.0273, 0.3338, 0.8013], ["O", 0.4589, 0.7112, 0.8377], ["O", 0.3304, 0.6671, 0.6524], ["O", 0.9509, 0.0024, 0.7121], ["O", 0.1609, 0.3155, 0.9618], ["O", 0.0145, 0.5104, 0.905], ["O", 0.0488, 0.1913, 0.7683], ["O", 0.5158, 0.9938, 0.6547], ["Lu", 0.1605, 0.6507, 0.6792], ["O", 0.8235, 0.6675, 0.9635], ["O", 0.6172, 0.2943, 0.8988], ["O", 0.1719, 0.8368, 0.6572], ["Lu", 0.3253, 0.8467, 0.9356], ["O", 0.2553, 0.1228, 0.8861], ["Lu", 0.8324, 0.4214, 0.8755], ["Lu", 0.6698, 0.1625, 0.688], ["Lu", 0.1597, 0.1392, 0.9325], ["O", 0.4975, 0.9969, 0.9648], ["O", 0.6792, 0.6459, 0.8116], ["Lu", 0.0084, 0.3466, 0.9339], ["O", 0.9981, 0.5001, 0.9647], ["O", 0.9662, 0.6475, 0.8567], ["O", 0.3248, 0.7165, 0.7143], ["O", 0.0122, 0.0096, 0.6547], ["O", 0.8361, 0.1637, 0.6553], ["O", 0.8272, 0.2197, 0.9032], ["O", 0.646, 0.9638, 0.7142], ["Ca", 0.4783, 0.3603, 0.6869], ["Lu", 0.6928, 0.1848, 0.8197], ["O", 0.7833, 0.611, 0.9071], ["Lu", 0.052, 0.0337, 0.798], ["Lu", 0.2723, 0.3137, 0.8683], ["O", 0.0027, 0.5689, 0.7177]]}, "definitions": "The barrier for holes is the channel's valence edge less the insulator's, and that for electrons is the insulator's conduction edge less the channel's. By our own rule, the glass's valence edge passes over one filled level for every 20 anions, which in oxides usually puts it 0.2 to 0.7 eV under the highest, and with nitrogen can put it further. Its conduction edge passes over up to as many empty levels that are spread over fewer than ten atoms.", "run_times": ["r²SCAN and HSE06 on the channel's crystal (8 atoms): 8 s on 16 vCPUs (Intel Xeon).", "melt, quench and vibrations of the glass with PET-MAD, 6 runs (98 atoms): 849 to 3,425 s each on 4 vCPUs (AMD EPYC, Intel Xeon).", "r²SCAN relaxation of the glass in the DFT code, 6 runs (98 atoms): 200 to 2,115 s each on 16 vCPUs (AMD EPYC, Intel Xeon).", "levels of the glass in the DFT code, once with HSE06 and twice with dielectric-dependent PBE0, 6 runs (98 atoms): 679 to 1,018 s each on 16 vCPUs (AMD EPYC, Intel Xeon).", "melt and quench of the insulator on the channel with PET-MAD, 10 runs (273 atoms): 646 to 12,651 s each on 16 vCPUs (AMD EPYC, Intel Xeon).", "r²SCAN relaxation of the stack in the DFT code, 10 runs (369 atoms): 258 to 908 s each on 16 vCPUs (AMD EPYC, Intel Xeon)."]}